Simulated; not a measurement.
{"formula": "Ba2AgGa2", "space_group": "C2/m", "property": "electric field gradients and quadrupole couplings", "method": {"name": "r²SCAN", "program": "dft", "known_error": "In our tests on 74 crystals, 83 quadrupole couplings of various elements lay typically 10% from the measured ones, and within 25% four times in five, though small ones can be far off."}, "notes": ["The gradients are for atoms at rest. Vzz is the tensor's principal value of largest size. A coupling is the size of eQVzz/h, for the isotope's tabulated quadrupole moment Q (Stone, IAEA, INDC(NDS)-0833, 2021). A site's number counts its element's sites in the structure's order."], "caution": "Some of these results are doubtful; see the notes after them.", "structure": {"cell": {"a": 11.967, "b": 4.947, "c": 11.888, "beta": 115.52}, "sites": [["Ba", "4i", 0.1012, 0, 0.3862], ["Ba", "4i", 0.2903, 0, 0.8484], ["Ag", "4i", 0.4279, 0, 0.1746], ["Ga", "4i", 0.0436, 0, 0.9243], ["Ga", "4i", 0.407, 0, 0.3993]], "relaxed_in": "r²SCAN", "starting_structure": "a calculated one from the Alexandria database"}, "values": {"sites": {"Ba1": {"Vzz_1e21_V_per_m2": 6.54, "asymmetry": 0.13, "isotope": "137Ba", "quadrupole_coupling_size_MHz": 37.3, "highest_NQR_line_MHz": 18.7}, "Ba2": {"Vzz_1e21_V_per_m2": 8.07, "asymmetry": 0.09, "isotope": "137Ba", "quadrupole_coupling_size_MHz": 46.0, "highest_NQR_line_MHz": 23.0}, "Ag": {"Vzz_1e21_V_per_m2": 14.1, "asymmetry": 0.43}, "Ga1": {"Vzz_1e21_V_per_m2": -7.51, "asymmetry": 0.66, "Vzz_axis": "towards a neighbouring Ga", "isotope": "69Ga", "quadrupole_coupling_size_MHz": 31.0, "highest_NQR_line_MHz": 16.6}, "Ga2": {"Vzz_1e21_V_per_m2": -7.05, "asymmetry": 0.18, "Vzz_axis": "towards a neighbouring Ga", "isotope": "69Ga", "quadrupole_coupling_size_MHz": 29.1, "highest_NQR_line_MHz": 14.7}}}, "ground_state": {"method": "r²SCAN", "program": "dft", "energy_above_hull_meV_per_atom": 61, "magnetic_order": "none"}, "notes_on_the_results": {"notes": ["By Löwdin's projections, Ga1's p orbital along the axis of Vzz holds 0.85 electrons, and the two across it 0.76 each on average; Ga2's p orbital along the axis of Vzz holds 0.85 electrons, and the two across it 0.74 each on average. These counts move charge from anions to cations, so they compare only between sites with like neighbours, and to about 0.03 electron. In our tests an imbalance of under 0.2 electron followed the gradient poorly.", "At Ba1, Ba2 and Ag, a coarser mesh of k-points may change the gradient by up to a quarter, or by 0.04 × 10²¹ V/m² where it is small."]}, "run_times": {"this_property": ["r²SCAN single point with electric field gradients, 2 runs (10 atoms): 27 s (675 k-points) and 62 s (1,512 k-points) on 16 vCPUs (AMD EPYC).", "r²SCAN single point (10 atoms, 288 k-points): 24 s on 16 vCPUs (AMD EPYC).", "Together these used 30 vCPU-minutes."]}}